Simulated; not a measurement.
{"formula": "CuAu3", "space_group": "Pm-3m", "property": "electric field gradients and quadrupole couplings", "method": {"name": "r²SCAN", "program": "dft", "known_error": "These runs use's own PAW data, which differ from the ground state's."}, "notes": ["The gradients are for atoms at rest. Vzz is the tensor's principal value of largest size. A coupling is the size of eQVzz/h, for the isotope's tabulated quadrupole moment Q (Stone, IAEA, INDC(NDS)-0833, 2021).", "Spin–orbit coupling is left out, which can move the gradients at and beside Au. In our tests it moved some heavy elements' by next to nothing, and Bi's in Bi₂Se₃ by over half.", "The remaining notes are on the crystal's structure and ground state.", "A real form can lie above another if it is made at high pressure or temperature. DFT can also misrank two forms, as r²SCAN puts rutile above anatase, and hcp Co above bcc."], "caution": "The crystal's structure or ground state is in some doubt; see the notes after the results.", "structure": {"cell": {"a": 4.01}, "sites": [["Cu", "1a", 0, 0, 0], ["Au", "3c", 0, 0.5, 0.5]], "relaxed_in": "r²SCAN", "starting_structure": "a measured one from the Crystallography Open Database"}, "values": {"sites": {"Cu": {"Vzz_1e21_V_per_m2": 0.0}, "Au": {"Vzz_1e21_V_per_m2": -5.63, "asymmetry": 0.0, "Vzz_axis": "along ⟨100⟩", "isotope": "197Au", "quadrupole_coupling_size_MHz": 74.5, "highest_NQR_line_MHz": 37.2}}}, "ground_state": {"method": "r²SCAN", "program": "dft", "energy_above_hull_meV_per_atom": 13, "magnetic_order": "none"}, "notes_on_the_results": {"notes": ["Among the atoms of Au, Vzz lies along 3 different directions.", "By Löwdin's projections in the DFT code, Au's d orbitals hold 9.76 electrons, and dxy + dx²−y² − (dxz + dyz)/2 − dz² is +0.02, with z along the axis of Vzz. These counts move charge from anions to cations, so they compare only between sites with like neighbours, and to about 0.03 electron. A positive imbalance makes Vzz more positive, but uneven p orbitals, which aren't counted, often outweigh it.", "The gradient at Au is less sure than the known error says. Those of linear gold(I) were 11 to 38% too small, and those of square-planar gold(III) up to 1.9 mm/s off, most of all where the measured one is near zero.", "The remaining notes are on the crystal's structure and ground state.", "Another structure of this formula, one from Alexandria in space group P4/mmm, lies 10 meV per atom below the crystal."]}, "run_times": {"this_property": ["r²SCAN single point with electric field gradients (4 atoms, 16,384 k-points): 48 s on 4 vCPUs (Intel Xeon).", "r²SCAN single point with electric field gradients on a coarser k-mesh as a check (4 atoms, 6,912 k-points): 25 s on 4 vCPUs (Intel Xeon).", "r²SCAN single point (4 atoms, 3,456 k-points): 6 s on 4 vCPUs (AMD EPYC).", "Together these used 5.3 vCPU-minutes."]}}